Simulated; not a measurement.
{"formula": "Mg8AuSn2", "space_group": "Immm", "property": "relaxed structure and formation energy", "method": {"name": "r²SCAN", "program": "dft", "known_error": "On alloys and other crystals with few anions or none in our tests, it missed measured formation enthalpies by 0.05 eV per atom and volumes by 1.5% on average. Its competing phases and elements may have used any of our builds. Put on one zero, their energies agreed within 0.13 meV per atom in nine of ten, but about one magnetic run in fifty ended in another state."}, "notes": ["DFT took every step of the relaxation. No distortion of lower symmetry was looked for, except any that an order of spins or orbitals brings, so the crystal may be unstable against one.", "The values with spin–orbit coupling rest on a further run, with no atom moved. All the others leave it out.", "The hull is built from a list of measured and predicted phases of these elements, in the same method. Most of those were relaxed by a learned potential and then loosely by DFT, which in a few left the potential's cell as it was.", "In our tests the cohesive energies of 22 transition metals missed by 0.4 eV per atom on average, and a compound carries its elements' errors in proportion.", "The states at the Fermi level are averaged over about 0.1 eV.", "A label such as Mg1 counts that element's sites, in the structure's order.", "The formation energy is relative to hcp Mg, fcc Au and grey Sn.", "Our list of phases has no other structure of this formula, so none was compared.", "r²SCAN puts grey tin, the reference for Sn, about 0.1 eV per atom too far below white tin, the metal (against the real difference in Mehl et al., arXiv:2010.07168). So a metal's formation energy can be about 0.1 eV too high for each Sn atom, as our fit to measured intermetallics also finds, with a wide scatter. That changes its energy above the hull only where elemental Sn is a competing phase."], "caution": "Some of these results are doubtful; see the notes after them.", "values": {"formation_energy_eV_per_atom": -0.214, "energy_above_hull_meV_per_atom": 86, "cohesive_energy_eV_per_atom": 2.36, "band_gap_eV": 0.0, "states_at_fermi_level_per_eV_per_atom": 0.24, "unenhanced_sommerfeld_coefficient_mJ_per_K2_per_mol_of_atoms": 0.57, "density_g_per_cm3": 4.34, "volume_Å3_per_atom": 21.9, "magnetic_order": "none", "formation_energy_with_spin_orbit_eV_per_atom": -0.221, "band_gap_with_spin_orbit_eV": 0.0, "states_at_fermi_level_with_spin_orbit_per_eV_per_atom": 0.24, "dimensions_of_bonding": 3, "is_polar": false, "nearest_neighbours_Å": {"Mg–Au": 2.65, "Mg–Sn": 3.01, "Mg–Mg": 3.07}, "neighbours": {"Mg1": "2 Au at 2.92 Å, 8 Mg at 3.08 to 3.56 Å and 2 Sn at 3.17 Å", "Mg2": "8 Mg (4 at 3.07, 2 at 3.08 and 2 at 3.10 Å) and 4 Sn (2 at 3.19 and 2 at 3.34 Å)", "Mg3": "1 Au at 2.65 Å, 3 Sn (2 at 3.01 and 1 at 3.18 Å) and 6 Mg at 3.07 to 3.25 Å", "Au": "8 Mg (4 at 2.65 and 4 at 2.92 Å) [cube]", "Sn": "12 Mg at 3.01 to 3.34 Å [anticuboctahedron]"}, "lowest_mixture_of_other_formulas": [{"formula": "Mg2Sn", "space_group": "Fm-3m", "share_of_atoms": 0.545, "formation_energy_eV_per_atom": -0.26, "structure_is_from": "the Materials Project"}, {"formula": "Mg3Au", "space_group": "P6_3cm", "share_of_atoms": 0.364, "formation_energy_eV_per_atom": -0.434, "structure_is_from": "the Materials Project"}, {"formula": "Mg", "share_of_atoms": 0.091}], "energy_above_that_mixture_meV_per_atom": 86}, "structure": {"cell": {"a": 4.926, "b": 6.686, "c": 14.626}, "sites": [["Mg", "4g", 0, 0.234, 0], ["Mg", "4i", 0, 0, 0.1817], ["Mg", "8l", 0, 0.2433, 0.3624], ["Au", "2b", 0, 0.5, 0.5], ["Sn", "4j", 0.5, 0, 0.3206]], "relaxed_in": "r²SCAN", "before_relaxation": {"source": "a calculated one from the Alexandria database", "space_group": "C2/m", "cell": {"a": 16.371, "b": 4.824, "c": 6.77, "beta": 111.8}, "sites": [["Mg", "4i", 0.1019, 0, 0.4183], ["Mg", "4i", 0.1528, 0, 0.9273], ["Mg", "4i", 0.3137, 0, 0.7561], ["Mg", "4i", 0.4822, 0, 0.2092], ["Au", "2a", 0, 0, 0], ["Sn", "4i", 0.3192, 0, 0.3194]]}}, "notes_on_the_results": {"notes": ["The crystal's relaxation began in space group C2/m with 11 atoms in the primitive cell, and ended within 0.03 Å of the higher symmetry of space group Immm.", "Started from a learned potential's guess instead, DFT relaxes the crystal into another form, which isn't clearly lower.", "No moments survive from a start with parallel spins."]}, "run_times": {"relaxation_and_ground_state": ["The learned potential PET-MAD, first guess at the structure, which DFT may not use (11 atoms): 11 s on 4 vCPUs (AMD EPYC).", "r²SCAN single point, 4 runs (11 atoms): from 12 s (135 k-points, light settings) to 21 s (50 k-points, spin-polarised) on 4 vCPUs (AMD EPYC), summing to 59 s.", "r²SCAN single point, 3 runs (11 atoms): from 6 s (144 k-points, spin-polarised, light settings) to 12 s (384 k-points) on 16 vCPUs (AMD EPYC), summing to 25 s.", "r²SCAN relaxation, 6 runs (11 atoms): from 11 s (64 k-points, 7 steps) to 29 s (160 k-points, spin-polarised, 6 steps) on 16 vCPUs (AMD EPYC), summing to 1.9 min.", "r²SCAN single point with band energies (11 atoms, 200 k-points, bands at 298 k-points): 15 s on 16 vCPUs (AMD EPYC).", "r²SCAN single point with density of states (11 atoms, 72 k-points, 576-point k-mesh for the density of states): 10 s on 16 vCPUs (AMD EPYC).", "r²SCAN+SOC single point with density of states (11 atoms, 72 k-points, 576-point k-mesh for the density of states): 34 s on 16 vCPUs (AMD EPYC).", "Together these used 57 vCPU-minutes."]}}